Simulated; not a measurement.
{"formula": "Ba2BiO4", "space_group": "C2", "property": "refractive index and optical absorption", "method": {"name": "r²SCAN by independent particles, moved to HSE06's gap, without excitons, local fields, phonons or spin–orbit coupling", "program": "dft", "known_error": "In our tests on 54 crystals with direct gaps over 1.2 eV, it missed the refractive index measured below the gap by 3% on average, while Abbe numbers were about a quarter too high, and absorption near the edge was often only half the measured."}, "notes": ["If p, d or f levels of Bi form a band edge, spin–orbit coupling mixes them, which can shrink the spread between polarisations.", "Coordinates of k are in the reciprocal axes of the conventional cell.", "The remaining notes are on the crystal's structure and ground state.", "The ground state's two gaps alone don't show whether spin–orbit coupling has inverted the bands."], "caution": "Some of these results are doubtful; see the notes after them.", "values": {"refractive_index_at_long_wavelengths": 2.51, "electronic_permittivity": 6.34, "refractive_index_at_589_nm": 1.29, "refractive_index_at_589_nm_by_polarisation": {"along c": 0.81, "along b": 0.8, "perpendicular to the bc plane": 2.25}, "birefringence_at_long_wavelengths": 0.529, "birefringence_at_589_nm": 1.445, "abbe_number": null, "onset_of_direct_absorption_at_1_per_μm_eV": 1.38, "onset_above_band_gap_eV": 0.7, "onset_of_direct_absorption_at_10_per_μm_eV": 1.44, "direct_absorption_at_589_nm_per_μm": 16, "efficiency_of_an_ideal_solar_cell_0.5_μm_thick_by_direct_absorption_percent": 11.6}, "structure": {"cell": {"a": 27.573, "b": 6.209, "c": 6.211, "beta": 103}, "sites": [["Ba", "4c", 0.0516, 0, 0.2902], ["Ba", "4c", 0.0522, 0.5297, 0.8173], ["Ba", "4c", 0.1984, 0.0335, 0.4581], ["Ba", "4c", 0.1993, 0.5081, 0.9323], ["Bi", "4c", 0.125, 0.0197, 0.8742], ["Bi", "4c", 0.1251, 0.5166, 0.3774], ["O", "4c", 0.041, 0.5565, 0.2634], ["O", "4c", 0.0452, 0.9921, 0.8257], ["O", "4c", 0.1135, 0.258, 0.6217], ["O", "4c", 0.1252, 0.2604, 0.1154], ["O", "4c", 0.125, 0.7772, 0.6348], ["O", "4c", 0.1342, 0.779, 0.1231], ["O", "4c", 0.2045, 0.0532, 0.9211], ["O", "4c", 0.2112, 0.467, 0.5213]], "relaxed_in": "r²SCAN", "starting_structure": "a guess, made by putting other elements into another crystal's structure, and relaxing or resizing it with learned potentials"}, "ground_state": {"method": "r²SCAN", "program": "dft", "energy_above_hull_meV_per_atom": 0, "magnetic_order": "none"}, "notes_on_the_results": {"notes": ["Every transition is moved up by 0.52 eV, which makes the least direct gap 1.38 eV, as in HSE06. The band gap in HSE06 is 0.68 eV, and without phonons nothing is absorbed between the two.", "The transition across r²SCAN's least direct gap, at the zone-boundary point k = (1, 0, −0.5), is allowed: its Kane energy 2|p|²/m is 1.0 eV, as a mean over polarisations. That is summed over the 2 transitions within about 0.03 eV of the lowest. Another strong transition lies only 0.11 eV higher, and isn't counted.", "Some polarisation reaches 1 per μm at 1.38 eV, and each has done so by 2.83 eV. But they don't all reach it at once until 3.10 eV.", "Up to 8 eV, the mean ε₂, smoothed, has peaks of 9.8 at 1.6 eV, 2.2 at 3.8 eV and 5.0 at 6.6 eV.", "Light of 589 nm lies above the direct gap, so the index there is the real part of a complex one, which we haven't tested and which can change fast with the wavelength. The mean index rises by 0.2510 from 656 to 486 nm, for an Abbe number of 1.1, which doesn't count, since the crystal absorbs at or near those wavelengths.", "The mean indices, the absorption, its onsets and the efficiency are from n and k averaged over the three principal polarisations, whose permittivities are the eigenvalues of the complex tensor. The electronic permittivity is the mean of those eigenvalues in the static limit, and so needn't be the mean index squared. At 589 nm the three polarisations have indices of 0.80, 0.81 and 2.25, and coefficients 4πk/λ of 24, 25 and 0.17 per μm. The onsets that are given for single polarisations are for linear ones, which needn't be these. Where the polarisations differ much, a real film or powder can be far from their mean, depending on its grains' size and orientation. Strong transitions at lower photon energies push at least one polarisation's ε₁ near or below zero there. Local fields and those transitions' lifetimes would move and weaken that resonance, so the values at this wavelength are only rough.", "Sunlight (AM1.5G) offers 61.0 mA/cm² above the band gap of 0.68 eV, of which a film 500 nm thick on a mirror, with no reflection at its front, absorbs 32.2. With only the radiative loss of a perfect absorber with that gap, a film's efficiency would be 11.6%. That counts only direct absorption. With so indirect a gap a real film also absorbs with a phonon's help, as silicon does, and could be far more efficient.", "Spin–orbit coupling, which is left out, narrows the band gap by 0.07 eV, but hardly changes the least direct one.", "The onsets share the error of HSE06's gap. In our tests on 27 semiconductors to which it gave under 1 eV, HSE06 missed the measured gap by 0.2 eV on average.", "The remaining notes are on the crystal's structure and ground state.", "The crystal's relaxation began in space group P1 with 28 atoms in the primitive cell, and ended within 0.03 Å of the higher symmetry of space group C2.", "In r²SCAN, a gap as narrow as this crystal's is often half the real one, or less."]}, "run_times": {"this_property": ["HSE06 single point with band energies (28 atoms, 32 k-points, bands at 3 k-points): 11 min on 32 vCPUs (AMD EPYC).", "r²SCAN single point with independent-particle optics, 2 runs (28 atoms, 72 k-points): 55 s (1 k-point for the optics, 79 empty bands) and 31 min (142 empty bands) on 16 vCPUs (AMD EPYC).", "Together these used 14 vCPU-hours."]}}